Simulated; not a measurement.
{"formula": "Hf3TiO8", "space_group": "P-1", "property": "point defect", "of": {"defect": "Hf on Ti's site"}, "method": {"name": "DD-RSH-CAM supercell at one k-point, with the atoms relaxed from where r²SCAN left them after a search in PBEsol, and corrected for its size, with r²SCAN's changes of energy in a larger supercell of 192 atoms", "program": "VASP 6.6.1, with our DFT code for the band gap and the permittivities, and pydefect 0.10.1 for the correction", "known_error": "This sort of defect wasn't checked systematically, but donors' levels deeper than 0.1 eV were 0.4 eV from measured ones on average, and anion vacancies' 0.2 eV; those tests had no larger supercell and no relaxation in the hybrid."}, "notes": ["Charges from +2 to −2 were calculated, in a supercell of 96 atoms whose images lie 10.5 Å apart. There, at one mean-value k-point, away from Γ, VASP relaxed 40 defect structures with PBEsol, and then, with r²SCAN, the best at each charge that the defect held. A relaxation stops, often at its first step in the second functional, once it is predicted to gain under 4 meV more in the first or 8 meV in the second, and that gain is counted. One that runs out of steps may have up to 50 meV left. The size correction (after Kumagai and Oba) uses a static permittivity of 18 to 30 by axis.", "Where Hf has a partly filled d or f shell, its levels are less sure, since its starting structures and spins come from semilocal functionals, and a hybrid too can misplace such a shell.", "An electron that might trap itself beside it wasn't sought. This Hf has no valence electron left to give once the defect's charge is 0, so at +2 the further holes are on the host's atoms. Only the nearest neighbours are listed, so longer bonds may be left out.", "The remaining notes are on the crystal's structure and ground state.", "In a wide-gap oxide of Ti, V, Nb, Ta, Mo or W, the gap in r²SCAN is typically 0 to 15% below the measured edge of absorption, by our tests."], "caution": "Some of these results are doubtful; see the notes after them.", "values": {"host_band_gap_eV": 5.91, "stable_charges": null, "transition_levels": [{"charges": "+2/0", "above_valence_band_eV": null, "below_conduction_band_eV": null}]}, "structure": {"cell": {"a": 5.044, "b": 5.26, "c": 10.203, "alpha": 90.66, "beta": 90.83, "gamma": 99.17}, "sites": [["Hf", "2i", 0.2154, 0.2859, 0.4804], ["Hf", "2i", 0.2183, 0.2916, 0.9786], ["Hf", "2i", 0.2201, 0.794, 0.7704], ["Ti", "2i", 0.2484, 0.7938, 0.2731], ["O", "2i", 0.0391, 0.0346, 0.6243], ["O", "2i", 0.0505, 0.0217, 0.1219], ["O", "2i", 0.0613, 0.533, 0.6248], ["O", "2i", 0.0633, 0.5293, 0.1342], ["O", "2i", 0.4273, 0.6471, 0.407], ["O", "2i", 0.426, 0.6567, 0.9168], ["O", "2i", 0.4337, 0.137, 0.3383], ["O", "2i", 0.4449, 0.16, 0.8323]], "relaxed_in": "r²SCAN", "starting_structure": "an ordered model of a disordered alloy, made by putting other elements into a structure from the Materials Project or the Crystallography Open Database and relaxing it with the learned potential PET-OMat"}, "ground_state": {"method": "r²SCAN", "program": "our DFT code", "energy_above_hull_meV_per_atom": 27, "magnetic_order": "none"}, "notes_on_the_results": {"notes": ["VASP then relaxed the perfect cell and four of the defect's structures in DD-RSH-CAM, on the same lattice. The perfect cell's atoms moved by up to 0.06 Å, which gained 0.26 eV, and the defect's structures were given the same moves beforehand. The valence-band top is the perfect cell's highest level, moved by r²SCAN's step from its k-point to the true top. The gap of 5.91 eV is DD-RSH-CAM's by our DFT code on r²SCAN's structure, plus the 0.22 eV by which relaxing widened it at the cell's k-point. These values leave out spin–orbit coupling, which hardly changes the ground state's gap. DD-RSH-CAM's share of exact exchange falls from 100% at short range to 20% at long range, which is the inverse of the crystal's electronic permittivity, and is half way between at 0.3 Å. Where a band edge is made of d levels whose shell isn't full, DD-RSH-CAM's gap can be far too wide: by 1 to 3 eV in the monoxides from MnO to NiO (Liu et al., 2020, J. Phys.: Condens. Matter 32, 015502). In our tests it is 0.7 eV too wide in TiO₂, whose shell is empty, and in LiCoO₂, whose cobalt has no moment, it is 6.5 eV where HSE06 gives 4.2.", "The study in r²SCAN has these doubts. A hole traps itself beside it by 0.35 eV, and in the perfect crystal by 0.32 eV, so the defect hardly binds it, and the energy and levels at a charge of +1 aren't counted. Whether a charge more positive than 0 is stable isn't known, since that turns on an energy that this method can't give. The hybrid started only from its structures, so a level beside a charge of +1 isn't settled here either.", "With r²SCAN, VASP also relaxed the states that are stable or nearly so in a larger supercell, of 192 atoms whose images lie 13.4 Å apart, and corrected them likewise. That changed their energies by +0.10 eV at +2, +0.02 eV at +1 and 0.00 eV at 0. DD-RSH-CAM wasn't run in that cell, and its energies at those charges are given the same changes.", "As the Fermi level rises through the gap, the defect's charge seems to go from +2 to 0. (+2/0) isn't settled, and came out 1.16 eV above the valence-band top and 4.75 eV below the conduction-band bottom. It takes more than one electron at once, but there the charge +1 lies 0.10 eV higher, so near that a negative U isn't shown. No negative state was found to be stable in the gap.", "Counting from the valence-band top, the study from r²SCAN's energies, in HSE06's gap of 4.6 eV, has (+2/+1) at 0.24 eV; (+1/0) at 0.35 eV. That puts (+2/+1) 4.35 eV and (+1/0) 4.23 eV below HSE06's conduction-band bottom. That study's energy at a charge of +1 isn't plain r²SCAN's, whose self-interaction tends to spread a carrier. The trapped hole's energy is taken from its orbital, as calculated in the same structure without that carrier. Not all of that study's levels are settled.", "At a charge of 0, it has 7 O at 2.02 to 2.27 Å, where Ti had 7 O at 1.84 to 2.46 Å. At a charge of +2, it has 7 O at 2.01 to 2.27 Å, where Ti had 5 O at 1.84 to 2.10 Å, and lies 0.3 Å off the site, and one O atom has moved 1.0 Å off its site, and two O have formed a bond of 1.45 Å.", "The defect's own relaxation in DD-RSH-CAM gained 0.10 eV at +2, 0.63 eV at +1 and 0.03 eV at 0. With self-interaction taken out, the study in r²SCAN traps a hole 0.35 eV from the valence-band top, at a charge of +1. Methods can differ by half an eV or more on such a carrier, even on one structure.", "The following capture's numbers are only for information, and aren't settled, since one of its two states isn't counted as stable. At a charge of +2 the defect can capture an electron from the conduction-band bottom, which frees 4.65 eV. The atoms then move, by 8.2 amu^½ Å in mass-weighted distance, and give 3.07 eV to phonons, so the emission peaks at 1.58 eV. Of that relaxation, 0.14 eV is the correction for the cell's size, mostly for the ions' polarisation beyond it. The motion and its forces are only those within the cell. By the forces that set off that motion, the phonons' mean energy is 45 meV, and so the Huang–Rhys factor is 69. That makes the band 0.87 eV wide at half its height in the cold, and 1.04 eV at 300 K. The two states' parabolas cross 0.20 eV up, which is the classical barrier to capture without light. Any error in DD-RSH-CAM's gap passes into these energies. This capture is at the level (+2/+1), 1.26 eV above the valence-band top and 4.65 eV below the conduction-band bottom. That isn't among the levels above, since the state at a charge of +1 misses being stable by 0.10 eV where it comes nearest. In that state, with one unpaired electron and 74% of the atoms' spin on one O, it has 7 O at 2.02 to 2.27 Å, where Ti had 7 O at 1.84 to 2.46 Å."]}, "run_times": {"this_property": ["Our DFT code, r²SCAN DFPT permittivity and Born charges with their ground state (24 atoms, 40 k-points, further k-points of its own for the field's response): 98 s on 4 vCPUs (Intel Xeon 6975P-C).", "Our DFT code, RPA@r²SCAN dielectric matrix at one q-point with its ground state (24 atoms, 4 k-points, 1,115 empty bands, 150 eV screening cutoff): 55 s on 16 vCPUs (Intel Xeon).", "Our DFT code, DD-RSH-CAM single point (24 atoms, 18 k-points): 69 s on 16 vCPUs (AMD EPYC).", "Our DFT code, DD-RSH-CAM's screened stand-in single point with band energies (24 atoms, 18 k-points, bands at 7 k-points): 3.4 min on 16 vCPUs (AMD EPYC).", "Our DFT code, r²SCAN single point (24 atoms, 40 k-points): 21 s on 4 vCPUs (Intel Xeon 6975P-C).", "Our DFT code, HSE06 single point with band energies (24 atoms, 18 k-points, bands at 7 k-points): 2.8 min on 16 vCPUs (AMD EPYC).", "Our DFT code, r²SCAN single point with band energies (24 atoms, 72 k-points, bands at 4 k-points): 32 s on 4 vCPUs (Intel Xeon 6975P-C).", "Our DFT code, r²SCAN DFPT Γ-point phonons, permittivity and Born charges with their ground state (24 atoms, 40 k-points, further k-points of its own for the field's response): 3.3 min on 16 vCPUs (Intel Xeon).", "pydefect, finite-size charge corrections, 52 runs: 2 to 10 s each on 4 vCPUs, summing to 2.5 min.", "Its runs, timed or not, include those on the perfect crystal, and the semilocal search for the defect's structures."]}}